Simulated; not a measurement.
{"formula": "CsTiSn2Cl8", "space_group": "P-1", "property": "effective masses", "method": {"name": "r²SCAN+U+rVV10 without spin–orbit coupling or phonons, as the bare bands' conductivity masses, averaged over each edge's carriers at 300 K", "program": "The DFT code and BoltzTraP2 26.3.1"}, "notes": ["A carrier's mass is the harmonic mean over directions.", "The distance to the next band is the least at one k-point, among the states within 0.1 eV of the edge.", "A density-of-states mass is that of one band with both spins which would hold as many carriers.", "The moments are held in their order, which a real crystal may have lost at 300 K. Another order, even of nearly the same energy, can halve or double a heavy mass.", "These masses can depend strongly on the U, and with the same U two codes differed by a quarter in one of our tests. Real carriers in such a crystal may hop as small polarons, which are left out.", "Coordinates of k are in the reciprocal axes of the conventional cell.", "The remaining notes are on the crystal's structure and ground state.", "In our tests on five chlorides and bromides, the gap in r²SCAN with a U was up to 1.5 eV too narrow.", "r²SCAN+U+rVV10 can choose the wrong magnetic order, or give one to a crystal that really has none.", "A U can give moments to a compound with one d electron that really has none, as it does the metal SrVO₃, and VO₂, whose ions really pair."], "caution": "Some of these results are doubtful; see the notes after them.", "structure": {"cell": {"a": 6.247, "b": 6.227, "c": 9.342, "alpha": 77.44, "beta": 82.15, "gamma": 91.81}, "sites": [["Cs", "1a", 0, 0, 0], ["Ti", "1b", 0, 0, 0.5], ["Sn", "2i", 0.548, 0.4776, 0.2499], ["Cl", "2i", 0.0797, 0.7162, 0.7188], ["Cl", "2i", 0.1556, 0.7882, 0.341], ["Cl", "2i", 0.3498, 0.221, 0.4875], ["Cl", "2i", 0.4863, 0.2159, 0.0892]], "relaxed_in": "r²SCAN+U+rVV10 (U = 1.4 eV on Ti)", "starting_structure": "a calculated one from the Alexandria database"}, "values": {"electron_mass_mₑ": 9.8, "electron_masses_by_direction_mₑ": {"at 18° from b": 4.7, "at 5° from [101]": 18, "at 24° from [11−1]": 25}, "electron_mass_within_layers_mₑ": 16, "electron_density_of_states_mass_mₑ": 6.4, "effective_density_of_conduction_states_at_300_K_per_cm3": 4e+20, "conduction_bottom_at": "zone-boundary point k = (0, 0.5, 0)", "distance_to_the_next_conduction_band_of_its_spin_eV": 0.01, "distance_to_the_conduction_bottom_of_the_other_spin_eV": 0.57, "hole_mass_mₑ": 5.6, "hole_masses_by_direction_mₑ": {"at 10° from [01−1]": 3.4, "at 21° from the normal to the bc plane": 5.5, "at 14° from [1−1−1]": 16}, "hole_mass_within_layers_mₑ": 5.5, "hole_density_of_states_mass_mₑ": 3.5, "effective_density_of_valence_states_at_300_K_per_cm3": 1.6e+20, "valence_top_at": "zone-boundary point k = (0.5, 0, 0.5)", "distance_to_the_next_valence_band_of_its_spin_eV": 0.68, "distance_to_the_valence_top_of_the_other_spin_eV": 0.71}, "ground_state": {"method": "r²SCAN+U+rVV10", "program": "dft", "energy_above_hull_meV_per_atom": 74, "magnetic_order": "ferromagnetic", "kind_of_order_is_decided_in_this_method": false}, "notes_on_the_results": {"notes": ["The remaining notes are on the crystal's structure and ground state.", "The crystal's relaxation moved far from the starting structure.", "The magnetic order is undecided, since the lowest states are too close to rank with confidence."], "on_the_method": {"known_error": "We have no test on magnets or on bands as narrow as its electrons' and holes', whose masses depend strongly on the functional and the U, and whose real carriers often hop as small polarons."}}, "run_times": {"this_property": ["r²SCAN+U+rVV10 single point with band energies, 4 runs (12 atoms, 120 k-points, spin-polarised): from 22 s (bands at 91 k-points) to 29 s (bands at 320 k-points) on 16 vCPUs (AMD EPYC), summing to 99 s.", "BoltzTraP2, band interpolation and Boltzmann transport (12 atoms, 3 bands, 345 irreducible k-points): 2 s on 4 vCPUs (AMD EPYC).", "Together these used 27 vCPU-minutes."]}}